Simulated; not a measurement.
{"formula": "NaCeTi2O6", "space_group": "Pmn2_1", "property": "magnetic ordering temperature, exchange couplings and magnons", "method": {"name": "r²SCAN+U (U = 1 eV on Ce and 1.4 eV on Ti) fit to collinear orders' energies, with a classical Monte Carlo", "program": "The DFT code and UppASD 6.0.2", "known_error": "Our tests had too few crystals with such spins to give its error."}, "notes": ["These values belong to the calculated collinear order, which may well not be the real one, and another order would have others.", "The couplings are from the energies of collinear orders, with the relaxed crystal held. 17 runs were made, in cells of up to 40 atoms. The k-meshes have 45 to 90 points.", "The Curie–Weiss temperature is much rougher than an ordering temperature, and can have the wrong sign where couplings compete.", "With the same couplings, quantum spins S would have mean-field and Curie–Weiss temperatures (S + 1)/S times as large as these classical ones.", "With a U the couplings and magnons may still be too strong. Classical spins order too low, which can hide that in the temperature.", "The remaining notes are on the crystal's structure and ground state.", "In our tests on UO₂, CeO₂ and CeF₃, the gap in r²SCAN+U was about 1 to 3 eV too narrow (against the measured gaps in Chen and Kaltsoyannis, J. Phys. Chem. C 126, 11426, 2022; Lukens et al., Chemical Science, 2023; and Itoh et al., Journal of Luminescence, 2009).", "r²SCAN+U can choose the wrong magnetic order, or give one to a crystal that really has none."], "caution": "Some of these results are doubtful; see the notes after them.", "structure": {"cell": {"a": 7.694, "b": 5.466, "c": 5.424}, "sites": [["Na", "2a", 0, 0.2249, 0], ["Ce", "2a", 0, 0.7168, 0.4895], ["Ti", "4b", 0.2487, 0.2459, 0.4937], ["O", "2a", 0, 0.261, 0.5623], ["O", "2a", 0, 0.7629, 0.9279], ["O", "4b", 0.2142, 0.9646, 0.283], ["O", "4b", 0.2161, 0.4691, 0.2176]], "relaxed_in": "r²SCAN+U (U = 1 eV on Ce and 1.4 eV on Ti)", "starting_structure": "a guess, made by putting other elements into another crystal's structure, and relaxing or resizing it with learned potentials"}, "values": {"neel_temperature_K": null}, "ground_state": {"method": "r²SCAN+U", "program": "dft", "energy_above_hull_meV_per_atom": 0, "magnetic_order": "antiferromagnetic", "kind_of_order_is_decided_in_this_method": false}, "notes_on_the_results": {"notes": ["The fit is too poor for any of the figures below to be given as a value. Such a misfit comes from couplings of more than two spins, from orbitals that are filled differently in different orders, or from longer couplings than could be fitted.", "They are fitted to E = −Σ J e·e over pairs of unit vectors, so a positive J favours parallel spins. There are 6 couplings, out to 7.7 Å, which take in those of longer bonds. Of the couplings, 2 are too small to tell from none, and taken as none. The fit has no separate term for one bond within that reach, at 7.70 Å, so its coupling is either missing or taken in by others. The fit misses the energies by 0.02 meV per spin, where those energies span 0.30 meV per spin. The spins are Ce 1.0 μB, by the orders' net moments. Spin–orbit coupling is left out, and the functional describes the f moments of Ce badly, so what follows may be far from the truth.", "The chief couplings in meV, each with the first atom's number of such neighbours and how their spins lie: Ce–Ce −0.02 (4 at 5.27 Å, opposed), −0.02 (4 at 5.63 Å, opposed), −0.06 (2 at 7.70 Å, parallel), −0.04 (2 at 7.70 Å, parallel).", "All of one atom's couplings add up to: Ce −0.03 meV. In such a sum each counts as positive where it favours this order. In the model, parallel spins lie 0.16 meV per spin above this order, with the structure held.", "Cooled in UppASD, the model ends in a spiral or canted state, 0.11 meV per spin below this order. In that state the Ce–Ce pairs at 5.27 Å that are opposed in this order have a mean cosine of −0.09, and the Ce–Ce pairs at 7.70 Å that are parallel in this order have a mean cosine of −0.99.", "In a classical Monte Carlo (UppASD) the cooled state orders at 0.37 K, against 0.74 K in mean field. That state isn't the collinear order that was calculated. The Curie–Weiss temperature is −1.4 K for these classical spins.", "The remaining notes are on the crystal's structure and ground state.", "The magnetic order is undecided, since the lowest states are too close to rank with confidence.", "The gap depends on the order: in r²SCAN+U and on the same k-points, another state, with a net moment of 1.0 μB per formula unit, has a gap that is 0.11 eV narrower."]}, "run_times": {"this_property": ["r²SCAN+U single point, 16 runs (spin-polarised): from 41 s (20 atoms, 90 k-points) to 2.3 min (40 atoms, 50 k-points) on 16 vCPUs, summing to 26 min.", "r²SCAN+U single point (20 atoms, 90 k-points, spin-polarised): 1.8 min on 4 vCPUs (Intel Xeon).", "UppASD, classical Heisenberg Monte Carlo temperature scan with the model's ground state (2 spins and 12 couplings per cell, supercells of some thousands of spins): 35 s on 16 vCPUs (AMD EPYC).", "Together these used 7.2 vCPU-hours."]}}